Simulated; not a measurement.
{"formula": "Ba3In2Sn3", "space_group": "Cmcm", "property": "Mössbauer parameters", "of": {"nucleus": "119Sn"}, "method": {"name": "r²SCAN", "program": "dft", "known_error": "In our tests its isomer shifts missed 27 measured ones by 0.12 mm/s on average, and its splittings were typically a quarter off, and too large for tin(II)."}, "notes": ["The parameters are for atoms at rest. Velocities are for the γ ray of 23.87 keV. The splitting has the sign of eQVzz, for the excited level's tabulated quadrupole moment Q of −132 mb (Stone, IAEA, INDC(NDS)-0833, 2021). A site's number counts its element's sites in the structure's order.", "The isomer shift is against CaSnO₃ or SnO₂, from the density at the nucleus by a straight line that is fitted to the measured shifts of 27 sites. How well it ranks similar crystals hasn't been tested.", "Spin–orbit coupling is left out, which can move the gradients at and beside In and Sn. In our tests it moved some heavy elements' by next to nothing, and Bi's in Bi₂Se₃ by over half."], "structure": {"cell": {"a": 5.024, "b": 13.225, "c": 16.904}, "sites": [["Ba", "4c", 0, 0.1566, 0.25], ["Ba", "8f", 0, 0.4319, 0.1063], ["In", "8f", 0, 0.2613, 0.5977], ["Sn", "4c", 0, 0.8624, 0.25], ["Sn", "8f", 0, 0.1316, 0.0472]], "relaxed_in": "r²SCAN", "starting_structure": "a calculated one from the Alexandria database"}, "values": {"sites": {"Sn1": {"isomer_shift_mm_per_s": 2.07, "quadrupole_splitting_mm_per_s": 1.81, "Vzz_1e21_V_per_m2": -21.7, "asymmetry": 0.22, "Vzz_axis": "along a"}, "Sn2": {"isomer_shift_mm_per_s": 2.19, "quadrupole_splitting_mm_per_s": 0.5, "Vzz_1e21_V_per_m2": -5.57, "asymmetry": 0.74, "Vzz_axis": "towards a neighbouring In"}}, "mean_isomer_shift_mm_per_s": 2.15}, "ground_state": {"method": "r²SCAN", "program": "dft", "energy_above_hull_meV_per_atom": 43, "magnetic_order": "none"}, "notes_on_the_results": {"notes": ["By Löwdin's projections, Sn1's valence shell holds 1.38 s and 2.95 p electrons, of which the p orbital along the axis of Vzz holds 1.16 electrons, and the two across it 0.89 each on average; Sn2's valence shell holds 1.39 s and 2.79 p electrons, of which the p orbital along the axis of Vzz holds 0.97 electrons, and the two across it 0.91 each on average. These counts move charge from anions to cations, so they compare only between sites with like neighbours, and to about 0.03 electron. In our tests such counts followed large changes of a gradient, but not always those of about 10%. In a few test crystals an s electron was worth about +3.6 mm/s of shift, and a p electron −0.4."]}, "run_times": {"this_property": ["r²SCAN single point with electric field gradients, 2 runs (16 atoms): 34 s (160 k-points) and 38 s (450 k-points) on 16 vCPUs.", "r²SCAN single point (16 atoms, 160 k-points): 34 s on 16 vCPUs (AMD EPYC).", "Together these used 28 vCPU-minutes."]}}